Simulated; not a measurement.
{"formula": "Nb2V4Mo3", "space_group": "C2/m", "property": "plasma frequency and Fermi velocity", "method": {"name": "r²SCAN", "program": "The DFT code and BoltzTraP2 26.3.1", "known_error": "In our tests on 28 metals, its plasma frequencies missed the measured ones by 13% in the median and were mostly too high, most of all in the magnets Fe and FeSn, at 1.7 and 2.6 times the measured."}, "notes": ["BoltzTraP2 interpolated the bands from 9479 irreducible k-points. The sums over the Fermi surface are at 300 K, without spin–orbit coupling. The plasma frequency is Drude's, unscreened. All electrons are taken to have one mean free path λ, which isn't calculated. Correlations that make electrons heavier are left out.", "These are the figures of the magnetic order that is given, and can change much with that order."], "caution": "The crystal's structure or ground state is in some doubt; see the notes after the results.", "structure": {"cell": {"a": 9.328, "b": 4.393, "c": 8.063, "beta": 124.51}, "sites": [["Nb", "4i", 0.4476, 0, 0.7793], ["V", "4i", 0.1136, 0, 0.4512], ["V", "4i", 0.2131, 0, 0.882], ["Mo", "2a", 0, 0, 0], ["Mo", "4i", 0.3326, 0, 0.334]], "relaxed_in": "r²SCAN", "starting_structure": "a calculated one from the Alexandria database"}, "values": {"plasma_frequency_eV": 5.15, "rms_fermi_velocity_1e5_m_per_s": 3.93, "resistivity_times_mean_free_path_1e-16_ohm_m2": 8.26, "lowest_plasma_frequency_eV": 4.98, "highest_plasma_frequency_eV": 5.3, "resistivity_times_mean_free_path_along_best_axis_1e-16_ohm_m2": 8.0, "resistivity_times_mean_free_path_along_worst_axis_1e-16_ohm_m2": 8.74, "spin_polarisation_of_current_percent": 14}, "ground_state": {"method": "r²SCAN", "program": "dft", "energy_above_hull_meV_per_atom": 64, "magnetic_order": "ferromagnetic", "kind_of_order_is_decided_in_this_method": false}, "notes_on_the_results": {"notes": ["The plasma frequency is 5.30 eV at 10° from [101], 5.17 along b and 4.98 along [10−1], with a root mean square of 5.15.", "The resistivity times λ is 8.00 × 10⁻¹⁶ Ω m² at 14° from the normal to the ab plane, 8.08 along b and 8.74 at 14° from a, with a harmonic mean of 8.26.", "The mean plasma frequency is 3.88 eV for the majority spin and 3.38 eV for the minority spin, which add in squares. In these sums the two spins have 0.33 and 0.66 states per eV and atom, with root-mean-square velocities of 5.12 and 3.17 × 10⁵ m/s. With one relaxation time, the current's spin polarisation is 14%, in favour of the majority spin.", "The remaining notes are on the crystal's structure and ground state.", "The magnetic order is undecided, since the lowest states are too close to rank with confidence. DFT often gives a metal weak moments that the real one lacks, so this one's may not be real."]}, "run_times": {"this_property": ["r²SCAN single point with band energies, 27 runs (9 atoms, 648 k-points, spin-polarised): from 23 s (bands at 164 k-points) to 48 s (bands at 677 k-points) on 16 vCPUs (AMD EPYC), summing to 16 min.", "BoltzTraP2, band interpolation and Boltzmann transport, 4 runs (9 atoms, 17 bands): from 9 s (164 irreducible k-points) to 65 s (3,117 irreducible k-points) on 4 vCPUs (AMD EPYC), summing to 99 s.", "BoltzTraP2, band interpolation and Boltzmann transport (9 atoms, 17 bands, 9,479 irreducible k-points): 5.8 min on 32 vCPUs (AMD EPYC).", "Together these used 7.5 vCPU-hours."]}}